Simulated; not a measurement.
{"formula": "Ba2BiF8", "space_group": "Imm2", "property": "lattice thermal conductivity", "of": {"temperature_K": 300}, "method": {"name": "the phonons' Boltzmann equation by relaxation times, with three-phonon and isotope scattering but none by spins, and wave-like tunnelling between branches, on forces from r²SCAN", "program": "The DFT code and phono3py 4.13, with our own scripts for the force constants", "known_error": "In our tests near 300 K, some in PBEsol, crystals that were too anharmonic for this method or had imaginary modes came out at 0.3 to 4 times the measured value."}, "notes": ["The crystal is taken as perfectly ordered, and any mixing of its elements on one kind of site, as in a solid solution, would usually lower the conductivity, and greatly if their masses differ widely.", "The forces are those of the ferromagnetic state that was calculated, at 0 K. Heat that the spins carry is left out, and so is their scattering of phonons. That scattering would lower the lattice's part, above all where the spins are disordered. In our test at 300 K, MnF₂, MnO and MnTe, and NiO and Fe₂O₃ with a U, came out at 0.7 to 1.4 times their measured conductivities, but Cr₂O₃ at 3.4 times.", "An element's sites are numbered in the order in which the structure lists them.", "Wavevectors q are in the reciprocal axes of the conventional cell.", "The vibrations are calculated without spin–orbit coupling, which can shift them with such heavy atoms.", "The remaining notes are on the crystal's structure and ground state.", "r²SCAN can choose the wrong magnetic order, or give one to a crystal that really has none."], "caution": "Some of these results are doubtful; see the notes after them.", "structure": {"cell": {"a": 5.611, "b": 13.117, "c": 4.569}, "sites": [["Ba", "4d", 0, 0.3181, 0], ["Bi", "2a", 0, 0, 0.1258], ["F", "4c", 0.2411, 0, 0.4866], ["F", "4d", 0, 0.2041, 0.4823], ["F", "8e", 0.246, 0.1196, 0.9986]], "relaxed_in": "r²SCAN", "starting_structure": "a calculated one from the Alexandria database"}, "values": {"conductivity_W_per_m_K": null}, "ground_state": {"method": "r²SCAN", "program": "dft", "energy_above_hull_meV_per_atom": 53, "magnetic_order": "ferromagnetic", "kind_of_order_is_decided_in_this_method": false}, "notes_on_the_results": {"notes": ["The conductivity isn't settled, since the fitted force constants give imaginary phonons, among them one of 16i cm⁻¹ at q = (1/2, 1/2, 1/2) (in the Brillouin zone of Imm2), with 63% of its kinetic energy on Bi and 28% on F (11% on F1 and 11% on F3), so the crystal may be unstable at 0 K in this method, though the error from the fit or the k-points can be as large in a soft mode.", "With the imaginary modes simply left out, phono3py gives 0.81 W/(m K) at 300 K, as a mean over directions, with principal values from 0.70 to 0.93. That is by relaxation times and tunnelling, and without four-phonon scattering. It may be far off, and counts as no value. In our test in DFT, five real crystals with modes of up to 110i cm⁻¹ came out at 0.3 to 1.9 times their measured conductivities.", "A separate calculation of its harmonic spectrum, by frozen waves, found no imaginary mode at its own wavevectors.", "The remaining notes are on the crystal's structure and ground state.", "The magnetic order is undecided, since a rougher run with opposed spins, which are slight within the atomic spheres, ended near or below parallel spins and wasn't followed up.", "In r²SCAN, a gap as narrow as this crystal's is often half the real one, or less.", "By the formula's charges, its Bi has a partly filled s shell, so in the real crystal those ions may split into two valences, and have no moments. In our tests the lowest forms of BaBiO₃, SrBiO₃ and BiO₂ had two Bi sites and no moments."]}, "run_times": {"this_property": ["Drawing of randomly displaced supercells: 2 s on 4 vCPUs (Intel Xeon).", "r²SCAN single point, 132 runs (spin-polarised): from 21 s (33 atoms, 40 k-points) to 93 s (55 atoms, 60 k-points) on 16 vCPUs (AMD EPYC), summing to 89 min.", "phono3py, harmonic phonons, after a fit of force constants to given forces (11 atoms, 990 q-points): 51 s on 16 vCPUs (Intel Xeon).", "phono3py, phonon Boltzmann transport by relaxation times with three-phonon scattering, after a fit of force constants to given forces (11 atoms, 990 q-points): 3.5 min on 16 vCPUs (AMD EPYC).", "Together these used 25 vCPU-hours."]}}